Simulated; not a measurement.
{"formula": "Ba2ZnGa4Si3", "space_group": "P-4m2", "property": "plasma frequency and Fermi velocity", "method": {"name": "r²SCAN", "program": "The DFT code and BoltzTraP2 26.3.1", "known_error": "In our tests on 28 metals, its plasma frequencies missed the measured ones by 13% in the median and were mostly too high, most of all in the magnets Fe and FeSn, at 1.7 and 2.6 times the measured."}, "notes": ["BoltzTraP2 interpolated the bands from 600 irreducible k-points. The sums over the Fermi surface are at 300 K, without spin–orbit coupling. The plasma frequency is Drude's, unscreened. All electrons are taken to have one mean free path λ, which isn't calculated. Correlations that make electrons heavier are left out."], "structure": {"cell": {"a": 4.624, "c": 10.093}, "sites": [["Ba", "2g", 0, 0.5, 0.2462], ["Zn", "1a", 0, 0, 0], ["Ga", "1c", 0.5, 0.5, 0.5], ["Ga", "1d", 0, 0, 0.5], ["Ga", "2g", 0, 0.5, 0.8756], ["Si", "1b", 0.5, 0.5, 0], ["Si", "2g", 0, 0.5, 0.6212]], "relaxed_in": "r²SCAN", "starting_structure": "a calculated one from the Alexandria database"}, "values": {"plasma_frequency_eV": 4.75, "rms_fermi_velocity_1e5_m_per_s": 8.5, "resistivity_times_mean_free_path_1e-16_ohm_m2": 20.3, "lowest_plasma_frequency_eV": 1.3, "highest_plasma_frequency_eV": 5.74, "resistivity_times_mean_free_path_along_best_axis_1e-16_ohm_m2": 14.1, "resistivity_times_mean_free_path_along_worst_axis_1e-16_ohm_m2": 166}, "ground_state": {"method": "r²SCAN", "program": "dft", "energy_above_hull_meV_per_atom": 81, "magnetic_order": "none"}, "notes_on_the_results": {"notes": ["The plasma frequency is 5.74 eV in the ab plane and 1.30 along c, with a root mean square of 4.75. On their own k-mesh, these sums have 0.26 states per eV and atom at the Fermi level.", "The resistivity times λ is 14.1 × 10⁻¹⁶ Ω m² in the ab plane and 166 along c, with a harmonic mean of 20.3."]}, "run_times": {"this_property": ["r²SCAN single point with band energies (10 atoms, 196 k-points, bands at 50 k-points): 27 s on 4 vCPUs (Intel Xeon).", "r²SCAN single point with band energies, 6 runs (10 atoms, 196 k-points): from 14 s to 29 s (both of those: bands at 320 k-points) on 16 vCPUs, summing to 2.2 min.", "BoltzTraP2, band interpolation and Boltzmann transport, 4 runs (10 atoms): from 6 s (3 bands, 50 irreducible k-points) to 8 s (4 bands, 105 irreducible k-points) on 4 vCPUs (AMD EPYC), summing to 27 s.", "Together these used 38 vCPU-minutes."]}}